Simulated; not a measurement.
{"formula": "Bi2Se2S", "space_group": "Pnma", "property": "band gap under pressure", "method": {"name": "r²SCAN+rVV10, from cells of slightly less and more volume with the shape and atoms relaxed, at 0 K", "program": "dft", "known_error": "In our tests of r²SCAN on nine mostly stiff crystals without moments, the gap's dE/d ln V was on average 1.0 eV from the measured one and its dE/dP 7 meV per GPa, though a soft crystal's error per GPa can be many times that."}, "notes": ["Its molecules, chains or layers are only weakly bound to one another, so the modulus, and any slope per GPa, is rough.", "The slopes leave out spin–orbit coupling, which can change them.", "The remaining notes are on the crystal's structure and ground state.", "Without spin–orbit coupling, the gap in r²SCAN+rVV10 of a compound of Pb, Bi or Po can be far wider than the real one, as it is in PbTe and Bi₂Te₃.", "With spin–orbit coupling a gap in r²SCAN+rVV10 is usually too narrow, so it needn't be nearer the real one than the gap without."], "caution": "Some of these results are doubtful; see the notes after them.", "values": {"gap_slope_with_pressure_meV_per_GPa": null, "gap_slope_with_log_volume_eV": null, "least_direct_gap_slope_with_log_volume_eV": null, "hydrostatic_bulk_modulus_GPa": 33.7}, "structure": {"cell": {"a": 11.651, "b": 4.084, "c": 11.366}, "sites": [["Bi", "4c", 0.0131, 0.25, 0.1656], ["Bi", "4c", 0.3387, 0.25, 0.9627], ["Se", "4c", 0.0526, 0.25, 0.6337], ["Se", "4c", 0.2217, 0.25, 0.2994], ["S", "4c", 0.3815, 0.25, 0.5546]], "relaxed_in": "r²SCAN+rVV10", "starting_structure": "a calculated one from the Materials Project"}, "ground_state": {"method": "r²SCAN+rVV10", "program": "dft", "energy_above_hull_meV_per_atom": 9, "band_gap_eV": 1.27, "band_gap_with_spin_orbit_eV": 0.8, "magnetic_order": "none"}, "notes_on_the_results": {"notes": ["With 2% less and more volume (steps of 0.02 in ln V), and the shape and atoms relaxed, the pressure changes by +0.74 and −0.61 GPa, which is a bulk modulus of 33.7 GPa. Each 1% of volume changes a by 0.61%, b by 0.14% and c by 0.25%.", "The r²SCAN+rVV10 gap changes by −86 meV when squeezed and by +53 meV when stretched. Those make no single slope. The squeezed side alone gives a dE/d ln V of 4.31 eV and the stretched side 2.63, and neither counts as a result.", "The least direct gap changes by −71 meV when squeezed and by +35 meV when stretched. Those make no single slope. The squeezed side alone gives a dE/d ln V of 3.54 eV and the stretched side 1.77, and neither counts as a result.", "The remaining notes are on the crystal's structure and ground state.", "The crystal lies 9 meV per atom above another structure of this formula, one built by analogy with a form of Bi₂Te₂S, in space group R-3m.", "The ground state's band edges weren't searched for again with spin–orbit coupling, so its gap with that may be too wide."]}, "run_times": {"this_property": ["r²SCAN+rVV10 relaxation in a fixed cell, 6 runs (20 atoms, 84 k-points): from 15 s (1 step) to 92 s (7 steps) on 16 vCPUs, summing to 4.4 min.", "r²SCAN+rVV10 single point with band energies, 3 runs (20 atoms, 20 k-points): from 11 s (bands at 17 k-points) to 15 s (bands at 26 k-points) on 16 vCPUs (AMD EPYC), summing to 40 s.", "Together these used 81 vCPU-minutes."]}}